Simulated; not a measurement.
{"formula": "C4H5ErN2O7S", "space_group": "P2_1/c", "property": "effective masses", "method": {"name": "r²SCAN+rVV10 without spin–orbit coupling or phonons, as the bare bands' conductivity masses, averaged over each edge's carriers at 300 K", "program": "Our DFT code and BoltzTraP2 26.3.1"}, "notes": ["The layers lie in the bc plane.", "A carrier's mass is the harmonic mean over directions.", "The distance to the next band is the least at one k-point, among the states within 0.1 eV of the edge.", "A density-of-states mass gives the effective density of states at 300 K, and can lie under the conductivity mass where a band isn't parabolic.", "Real 4f levels, which are left out, can lie within the gap, and then take the place of a band edge.", "Values are capped at 50 mₑ. A heavier mass is only rough, and the interpolation's noise can make it far too light.", "Coordinates of k are in the reciprocal axes of the conventional cell.", "The remaining notes are on the crystal's structure and ground state.", "Er is calculated as trivalent, with its 4f electrons held in the core, so their moment and levels are left out. Its PAW file is pslibrary's, regenerated with an added f projector that was set by agreement with VASP.", "The gap in r²SCAN+rVV10 is usually too narrow, but the 4f levels that are left out, above all Pr's and Tb's, can really lie inside a wide gap, and make the real one narrower still."], "caution": "Some of these results are doubtful; see the notes after them.", "values": {"electron_mass_mₑ": 14, "electron_masses_by_direction_mₑ": {"at 4° from [10−1]": 9.2, "along [101]": 15, "along b": 26}, "electron_mass_within_layers_mₑ": 15, "electron_density_of_states_mass_mₑ": 8.8, "effective_density_of_conduction_states_at_300_K_per_cm3": 6.5e+20, "conduction_bottom_at": "Γ", "distance_to_the_next_conduction_band_eV": 0.0, "hole_mass_mₑ": 2.3, "hole_masses_by_direction_mₑ": {"along b": 1.1, "along c": 2.4, "normal to the bc plane": "over 50"}, "hole_mass_within_layers_mₑ": 1.6, "hole_density_of_states_mass_mₑ": 3.3, "effective_density_of_valence_states_at_300_K_per_cm3": 1.5e+20, "valence_top_at": "zone-boundary point k = (0.5, 0, 0)", "distance_to_the_next_valence_band_eV": 0.02}, "structure": {"cell": {"a": 11.023, "b": 6.361, "c": 11.926, "beta": 107.62}, "sites": [["Er", "4e", 0.1593, 0.1363, 0.1053], ["C", "4e", 0.2728, 0.2241, 0.8905], ["C", "4e", 0.3878, 0.2344, 0.9917], ["C", "4e", 0.4869, 0.2292, 0.1774], ["C", "4e", 0.4855, 0.7382, 0.9969], ["O", "4e", 0.043, 0.0234, 0.2235], ["O", "4e", 0.0494, 0.679, 0.5096], ["O", "4e", 0.1329, 0.012, 0.6004], ["O", "4e", 0.174, 0.1564, 0.9133], ["O", "4e", 0.1997, 0.6238, 0.9387], ["O", "4e", 0.2613, 0.6946, 0.6279], ["O", "4e", 0.2773, 0.2185, 0.2912], ["N", "4e", 0.3725, 0.214, 0.1014], ["N", "4e", 0.425, 0.7434, 0.8792], ["H", "4e", 0.0355, 0.0576, 0.8114], ["H", "4e", 0.0831, 0.5258, 0.8037], ["H", "4e", 0.3302, 0.7236, 0.8414], ["H", "4e", 0.4324, 0.7197, 0.0584], ["H", "4e", 0.4904, 0.7228, 0.2286], ["S", "4e", 0.1624, 0.6768, 0.0423]], "relaxed_in": "r²SCAN+rVV10", "starting_structure": "a measured one from the Crystallography Open Database"}, "ground_state": {"method": "r²SCAN+rVV10", "program": "our DFT code", "energy_above_hull_meV_per_atom": 89, "magnetic_order_without_4f_moments": "none"}, "notes_on_the_results": {"notes": ["The valence band comes within 0.02 eV of its top at Γ too.", "Holes, whose edge lies at the zone-boundary point k = (0.5, 0, 0): 1.14 mₑ along b, 2.42 along c and 340 normal to the bc plane, with a harmonic mean of 2.32. Within the layers the mass runs from 1.14 mₑ along b to 2.42 along c, with a harmonic mean of 1.55. Their band comes within 0.02 eV of that edge at Γ, where the gap counts as direct. Their density-of-states mass, with all bands and valleys, is 3.26 mₑ. At the edge's own wavevector, the next band lies 0.28 eV lower. Among the states within 0.1 eV of the edge, that vertical distance falls to about 0.02 eV."], "on_the_method": {"known_error": "We have no test on bands as narrow as its electrons', whose masses depend strongly on the functional, and whose real carriers often hop as small polarons."}}, "run_times": {"this_property": ["Our DFT code, r²SCAN+rVV10 single point with band energies, 6 runs (80 atoms, 12 k-points): from 16 s (bands at 12 k-points) to 2.2 min (bands at 320 k-points) on 16 vCPUs (AMD EPYC), summing to 7.2 min.", "BoltzTraP2, band interpolation and Boltzmann transport (80 atoms, 6 bands, 415 irreducible k-points): 9 s on 4 vCPUs (Intel Xeon).", "Together these used 1.9 vCPU-hours."]}}